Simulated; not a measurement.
{"formula": "Sr6YSc(BO3)6", "space_group": "R-3", "property": "band gap under pressure", "method": {"name": "r²SCAN, from cells of slightly less and more volume with the shape and atoms relaxed, at 0 K", "program": "dft", "known_error": "In our tests of r²SCAN on nine mostly stiff crystals without moments, the gap's dE/d ln V was on average 1.0 eV from the measured one and its dE/dP 7 meV per GPa, though a soft crystal's error per GPa can be many times that."}, "notes": ["The remaining notes are on the crystal's structure and ground state.", "The gap in r²SCAN is typically 20 to 30% too narrow, by our tests."], "caution": "Some of these results are doubtful; see the notes after them.", "values": {"gap_slope_with_pressure_meV_per_GPa": null, "gap_slope_with_log_volume_eV": null, "least_direct_gap_slope_with_log_volume_eV": null, "hydrostatic_bulk_modulus_GPa": 77.3}, "structure": {"cell": {"a": 12.253, "c": 9.268}, "sites": [["Sr", "18f", 0.0428, 0.4697, 0.3093], ["Y", "3a", 0, 0, 0], ["Sc", "3b", 0, 0, 0.5], ["B", "18f", 0.0574, 0.1968, 0.2385], ["O", "18f", 0.0022, 0.2626, 0.1901], ["O", "18f", 0.0381, 0.8739, 0.147], ["O", "18f", 0.0499, 0.1641, 0.3829]], "relaxed_in": "r²SCAN", "starting_structure": "a measured one from the Crystallography Open Database"}, "ground_state": {"method": "r²SCAN", "program": "dft", "energy_above_hull_meV_per_atom": 0, "band_gap_eV": 5.25, "magnetic_order": "none"}, "notes_on_the_results": {"notes": ["With 2% less and more volume (steps of 0.02 in ln V), and the shape and atoms relaxed, the pressure changes by +1.66 and −1.43 GPa, which is a bulk modulus of 77.3 GPa. Each 1% of volume changes a by 0.38% and c by 0.23%.", "The r²SCAN gap changes by +74 meV when squeezed and by −86 meV when stretched. Those make no single slope. The squeezed side alone gives a dE/d ln V of −3.69 eV and the stretched side −4.30, and neither counts as a result.", "The least direct gap changes by +77 meV when squeezed and by −92 meV when stretched. Those make no single slope. The squeezed side alone gives a dE/d ln V of −3.85 eV and the stretched side −4.61, and neither counts as a result."]}, "run_times": {"this_property": ["r²SCAN relaxation in a fixed cell, 5 runs (32 atoms, 100 k-points): from 16 s (4 steps) to 27 s (6 steps) on 16 vCPUs (AMD EPYC), summing to 1.8 min.", "r²SCAN single point with band energies, 3 runs (32 atoms, 3×3×3 k-mesh): from 8 s (bands at 16 k-points) to 11 s (bands at 30 k-points) on 16 vCPUs (AMD EPYC), summing to 30 s.", "Together these used 37 vCPU-minutes."]}}